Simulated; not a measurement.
{"formula": "Sr2Ta2O5N", "space_group": "P4/mmm", "property": "optical response and colour of a metal", "method": {"name": "r²SCAN", "program": "dft", "known_error": "In our tests on 21 metals, its reflectance near 633 nm missed the measured one by 4 percentage points in the median, but by 19 to 28 in copper, TiN and AuAl₂, and in an earlier test by 38 in VN."}, "notes": ["The spectrum is that of independent particles, without local fields or spin–orbit coupling. The free electrons' damping isn't calculated, but taken as 0.1 eV. The transitions between bands are smeared by 0.1 eV, and their lifetimes, which would smooth peaks and dips, are left out.", "A reflectance is a flat surface's at normal incidence, and the colour is that of its mirror reflection in daylight. They and ε are means over polarisations. The film is free-standing and has that mean ε, and the sunlight is AM1.5G. The sphere is far smaller than the wavelength, and a value for a range is a mean over photon energy. The dip is the lowest clear local minimum from 390 to 750 nm, and its place is only rough.", "The lowest plasmon is taken as the first energy at which ε₁ rises through zero with an ε₂ under 2, or under 5 if that zero is sharp. The strongest peak of energy loss can lie far higher."], "structure": {"cell": {"a": 4.016, "c": 8.12}, "sites": [["Sr", "1a", 0, 0, 0], ["Sr", "1b", 0, 0, 0.5], ["Ta", "2h", 0.5, 0.5, 0.2555], ["O", "1c", 0.5, 0.5, 0], ["O", "4i", 0, 0.5, 0.2429], ["N", "1d", 0.5, 0.5, 0.5]], "relaxed_in": "r²SCAN", "starting_structure": "a calculated one from the Open Quantum Materials Database"}, "values": {"unscreened_plasma_energy_of_free_electrons_eV": 3.84, "least_unscreened_plasma_energy_over_polarisations_eV": 3.76, "polarisation_of_plasmon_and_onset": "none, as they are those of the mean ε", "lowest_plasmon_eV": 1.72, "interband_onset_eV": null, "width_of_clear_window_above_plasmon_eV": 2.14, "reflectance_percent": {"450 nm": 9, "550 nm": 6, "633 nm": 3, "650 nm": 5}, "permittivity_at_633_nm": {"ε1": 1.5, "ε2": 0.29}, "dip_in_reflectance": {"wavelength_nm": 620, "reflectance_percent": 3}, "interband_ε2": {"0.5 eV": 0.95, "0.75 eV": 0.2, "1 eV": 0.05, "1.25 eV": 0.02, "1.5 eV": 0.01, "2 eV": 0.13, "3 eV": 0.7, "5 eV": 3.6}, "colour_CIELAB": {"L*": 29, "a*": -3, "b*": -14, "C*": 14}, "sunlight_absorbed_by_an_opaque_piece_percent": 54, "daylight_through_a_10_nm_film_percent": 94, "width_of_hyperbolic_range_eV": 0.15, "absorption_of_a_small_sphere_in_water_um2_per_um3": {"400 to 700 nm": 3.6, "700 to 1350 nm": 38}, "mean_interband_ε2_from_800_to_2500_nm": 0.16}, "ground_state": {"method": "r²SCAN", "program": "dft", "energy_above_hull_meV_per_atom": 27, "magnetic_order": "none"}, "notes_on_the_results": {"notes": ["The free electrons' plasma energy is 3.84 eV (3.9 across c and 3.8 along c). With the transitions between bands, the lowest plasmon lies at 1.72 eV, where the mean ε₁ rises through zero and ε₂, with the free electrons' part, is 0.31. By axis, the lowest plasmons are: 1.82 eV across c and 1.57 eV along c.", "Up to 8 eV, the mean ε₂ of the transitions between bands has local peaks of 0.94 at 2.7 eV and 5.1 at 6.2 eV. It is already over 1 at 0.3 eV, the lowest energy that is looked at, so no onset is given. But it falls under 1 higher up. Counting only energies below 5 eV, it stays there longest from 0.50 eV, and that stretch ends at 3.85 eV. It stays under 1 from the plasmon up to 3.85 eV, which is a clear window of 2.14 eV.", "At 633 nm, depending on the polarisation, it reflects 1% across c and 7% along c, a contrast of 6 points.", "Between 0.5 and 5 eV, a small sphere of it in water absorbs with its most prominent peak at 1.39 eV, where its cross-section for each volume is 181 μm² per μm³ and ε is −3.5 + 0.57i for the polarisation that absorbs most. The sphere's plasmon needs ε₁ near −3.5 and a small ε₂.", "From 1.61 eV to 1.76 eV the crystal is hyperbolic: ε₁ is negative for one polarisation and positive for another, and in both larger in size than ε₂. The loss matters least at 1.67 eV, where ε is −0.93 + 0.34i across c and 0.87 + 0.31i along c. Its lower end is set by the positive ε₁, and just beyond it ε is 0.30 + 0.35i along c. Its upper end is set by the negative ε₁, and just beyond it ε is −0.28 + 0.30i across c."]}, "run_times": {"this_property": ["r²SCAN single point with independent-particle optics (10 atoms, 486 k-points, 106 bands, k·p interpolation between the k-points): 69 s on 4 vCPUs (AMD EPYC)."]}}